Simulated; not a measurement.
{"formula": "Na2B4O7", "space_group": "P-1", "property": "relaxed structure and ground state", "method": {"name": "r²SCAN", "program": "dft", "in_general": "The crystal is relaxed with density functional theory in a plane-wave PAW code, using r²SCAN, a meta-GGA functional, with spin. DFT starts from a learned potential's guess (PET-MAD or PET-OMat) where that lies near the starting structure, and from the starting structure too where the guess goes far. A few collinear magnetic orders are tried wherever a moment survives, and the relaxation keeps the starting symmetry unless such an order lowers it. All this is at 0 K, for perfectly ordered crystals, without zero-point energy, spin–orbit coupling, a Hubbard U or long-range dispersion forces."}, "structure": {"cell": {"a": 6.517, "b": 8.614, "c": 10.451, "alpha": 93.11, "beta": 94.79, "gamma": 90.56}, "sites": [["Na", "2i", 0.0294, 0.0397, 0.2694], ["Na", "2i", 0.0557, 0.5807, 0.6434], ["Na", "2i", 0.3261, 0.1598, 0.4818], ["Na", "2i", 0.3912, 0.372, 0.8867], ["B", "2i", 0.1108, 0.3213, 0.0777], ["B", "2i", 0.1539, 0.7408, 0.0912], ["B", "2i", 0.1708, 0.7785, 0.4753], ["B", "2i", 0.2488, 0.7403, 0.8679], ["B", "2i", 0.3435, 0.5555, 0.3681], ["B", "2i", 0.3815, 0.8145, 0.2995], ["B", "2i", 0.4304, 0.3228, 0.2304], ["B", "2i", 0.4483, 0.9481, 0.7804], ["O", "2i", 0.0244, 0.8204, 0.5475], ["O", "2i", 0.025, 0.7082, 0.8352], ["O", "2i", 0.0506, 0.3031, 0.9465], ["O", "2i", 0.1895, 0.8047, 0.2125], ["O", "2i", 0.1944, 0.6133, 0.4453], ["O", "2i", 0.2829, 0.9037, 0.8416], ["O", "2i", 0.3007, 0.7206, 0.0073], ["O", "2i", 0.3079, 0.3661, 0.1111], ["O", "2i", 0.3143, 0.8754, 0.4247], ["O", "2i", 0.351, 0.3995, 0.3469], ["O", "2i", 0.3583, 0.6364, 0.7854], ["O", "2i", 0.4004, 0.154, 0.25], ["O", "2i", 0.4524, 0.098, 0.7441], ["O", "2i", 0.4653, 0.6567, 0.3126]], "relaxed_in": "r²SCAN", "starting_structure": "a measured one from the Crystallography Open Database", "before_relaxation": {"space_group": "P-1", "cell": {"a": 6.549, "b": 8.626, "c": 10.491, "alpha": 93.25, "beta": 94.87, "gamma": 90.84}, "sites": [["Na", "2i", 0.0229, 0.0362, 0.2725], ["Na", "2i", 0.0608, 0.5781, 0.6437], ["Na", "2i", 0.3247, 0.1606, 0.4823], ["Na", "2i", 0.3898, 0.367, 0.8875], ["B", "2i", 0.1079, 0.3192, 0.0778], ["B", "2i", 0.1555, 0.7444, 0.0909], ["B", "2i", 0.1715, 0.7778, 0.4741], ["B", "2i", 0.2507, 0.7399, 0.8685], ["B", "2i", 0.3445, 0.556, 0.3666], ["B", "2i", 0.3817, 0.8155, 0.2994], ["B", "2i", 0.4291, 0.3227, 0.2288], ["B", "2i", 0.4489, 0.9466, 0.7797], ["O", "2i", 0.0253, 0.8189, 0.5449], ["O", "2i", 0.0281, 0.7053, 0.8351], ["O", "2i", 0.049, 0.2966, 0.9473], ["O", "2i", 0.1913, 0.8067, 0.2124], ["O", "2i", 0.1965, 0.6127, 0.4443], ["O", "2i", 0.284, 0.9026, 0.8408], ["O", "2i", 0.3016, 0.7226, 0.008], ["O", "2i", 0.3049, 0.3636, 0.1101], ["O", "2i", 0.3144, 0.8756, 0.4243], ["O", "2i", 0.3513, 0.4007, 0.345], ["O", "2i", 0.3607, 0.6348, 0.7879], ["O", "2i", 0.4005, 0.1544, 0.2497], ["O", "2i", 0.4516, 0.096, 0.7425], ["O", "2i", 0.4653, 0.6584, 0.3116]]}}, "values": {"volume_Å3_per_atom": 11.23, "density_g_per_cm3": 2.29, "formation_energy_eV_per_atom": -2.526, "cohesive_energy_eV_per_atom": 6.13, "band_gap_eV": 5.25, "least_direct_gap_eV": 5.3, "magnetic_order": "none"}, "measured": ["Measured at 298 K: a = 6.549 Å, b = 8.626 Å, c = 10.491 Å, α = 93.25°, β = 94.87° and γ = 90.84° (Nishiyasu and Kyono, Journal of Mineralogical and Petrological Sciences, 2023; COD 1570775). The relaxed volume is 1.0% smaller. In the measured cell, the relaxed fractional coordinates put every atom within 0.07 Å of its measured place."], "notes_on_the_results": {"notes": ["Relaxed Na₂B₄O₇: space group P-1, 52 atoms in the primitive cell, 11.23 Å³ per atom, 2.29 g/cm³", "Neighbours: Na1 has 6 O at 2.26 to 2.81 Å [1 more O at 3.33 Å]. Na2 has 6 O at 2.26 to 2.67 Å. Na3 and Na4 have 7 O at 2.29 to 2.97 Å [more O from 3.27 Å]. B1, B2, B3, B5 and B8 have 3 O at 1.31 to 1.45 Å. B4, B6 and B7 have 4 O at 1.43 to 1.49 Å. O1 has 1 B at 1.31 Å and 3 Na (1 at 2.26, 1 at 2.29 and 1 at 2.35 Å). O2, O5, O11 and O12 have 2 B at 1.35 to 1.49 Å (117 to 124° apart) and 2 Na at 2.26 to 2.63 Å. O3, O4, O6 and O7 have 2 B at 1.36 to 1.49 Å (118 to 130° apart) and 1 Na at 2.33 to 2.43 Å. O8 and O14 have 2 B at 1.35 to 1.49 Å (115 to 125° apart) and 2 Na (1 at 2.36 to 2.45 and 1 at 2.84 to 2.97 Å). O9 has 2 B at 1.40 and 1.49 Å (113° apart) and 3 Na (2 at 2.49 and 1 at 2.81 Å). O10 and O13 have 2 B at 1.35 to 1.49 Å (123 to 129° apart) and 2 Na at 2.57 to 2.87 Å. The shortest Na–B distance is 2.66 Å and Na–Na 2.96 Å.", "Formation energy: −2.526 eV per atom, from bcc Na (space group Im-3m), α-rhombohedral B (space group R-3m) and O₂ molecules.", "Cohesive energy: 6.13 eV per atom, from free atoms. The elements' own are Na 1.08, B 6.19, O 2.84.", "Magnetism: no moments survive from a start with parallel spins.", "Band gap (r²SCAN): 5.25 eV, indirect, from the zone-boundary point k = (0, 0.5, −0.5) to Γ. The least direct gap is 5.30 eV, at Γ. Here k is in the reciprocal axes of the conventional cell."]}, "run_times": {"this_calculation": ["The learned potential PET-MAD, first guess at the structure, which DFT may not use (52 atoms): 20 s on 4 vCPUs (Intel Xeon).", "r²SCAN single point, 2 runs (52 atoms): 16 s (72 k-points) and 24 s (18 k-points, spin-polarised) on 16 vCPUs.", "r²SCAN relaxation (52 atoms, 18 k-points, 6 steps): 11 s on 16 vCPUs (AMD EPYC).", "r²SCAN single point with band energies, 2 runs (52 atoms, 18 k-points): 16 s (bands at 72 k-points) and 46 s (bands at 37 k-points) on 16 vCPUs.", "Together these used 31 vCPU-minutes."]}}